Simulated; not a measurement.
{"formula": "MgCo3O6", "space_group": "C2", "property": "magnetic ordering temperature, exchange couplings and magnons", "method": {"name": "r²SCAN+U (U = 2.3 eV on Co) fit to collinear orders' energies, with a classical Monte Carlo", "program": "The DFT code and UppASD 6.0.2", "known_error": "On oxides and fluorides with a U it was mostly too low, and came within a quarter of the measured ordering temperature for 7 of 9 in our first test but only 1 of 11 in a second, where it gave 0.1 to 2 times the measured one, and it was far too high for a ferromagnetic iodide."}, "notes": ["These values belong to the calculated collinear order, which may well not be the real one, and another order would have others.", "The couplings are from the energies of collinear orders, with the relaxed crystal held. 16 runs were made, in cells of up to 40 atoms. The k-meshes have 24 to 48 points.", "The Curie–Weiss temperature is much rougher than an ordering temperature, and can have the wrong sign where couplings compete.", "A coupling's neighbours are the number of such pairs that an atom of its first site has, on average.", "With the same couplings, quantum spins S would have mean-field and Curie–Weiss temperatures (S + 1)/S times as large as these classical ones.", "With a U the couplings and magnons may still be too strong. Classical spins order too low, which can hide that in the temperature.", "An element's sites are numbered as they come in the structure.", "The remaining notes are on the crystal's structure and ground state.", "The crystal's structure is within 0.1 Å of space group C2/m.", "In our tests on oxides, the gap in r²SCAN with a U missed measured ones by 0.5 eV on average, and was about as often too wide as too narrow.", "r²SCAN+U can choose the wrong magnetic order, or give one to a crystal that really has none.", "With a U, an order of the d orbitals can distort a crystal far more than it really does."], "caution": "Some of these results are doubtful; see the notes after them.", "values": {"neel_temperature_K": null, "mean_field_temperature_K": null, "curie_weiss_temperature_K": -32, "model_keeps_the_order": null, "magnon_bandwidth_meV": null, "mean_spins_with_what_they_induce_μB": {"Co1": 1.0}, "chief_couplings": [{"pair": "Co1–Co1", "distance_Å": 4.83, "neighbours": 4, "spins": "opposed", "J_meV": -1.46}, {"pair": "Co1–Co1", "distance_Å": 4.83, "neighbours": 2, "spins": "parallel", "J_meV": -0.99}, {"pair": "Co1–Co1", "distance_Å": 5.11, "neighbours": 2, "spins": "opposed", "J_meV": -0.24}, {"pair": "Co1–Co1", "distance_Å": 5.79, "neighbours": 2, "spins": "opposed", "J_meV": -0.11}, {"pair": "Co1–Co1", "distance_Å": 6.44, "neighbours": 4, "spins": "parallel", "J_meV": 0.07}]}, "structure": {"cell": {"a": 4.841, "b": 8.362, "c": 5.109, "beta": 108.83}, "sites": [["Mg", "2a", 0, 0, 0], ["Co", "2b", 0, 0.1721, 0.5], ["Co", "2b", 0, 0.5031, 0.5], ["Co", "2b", 0, 0.8347, 0.5], ["O", "4c", 0.225, 0.0052, 0.7052], ["O", "4c", 0.2397, 0.3395, 0.7062], ["O", "4c", 0.2459, 0.6656, 0.7066]], "relaxed_in": "r²SCAN+U (U = 2.3 eV on Co)", "starting_structure": "a calculated one, made by putting other elements into a structure from the Materials Project or the Crystallography Open Database and relaxing it with the learned potential PET-OMat"}, "ground_state": {"method": "r²SCAN+U", "program": "dft", "energy_above_hull_meV_per_atom": 69, "magnetic_order": "antiferromagnetic"}, "notes_on_the_results": {"notes": ["They are fitted to E = −Σ J e·e over pairs of unit vectors, so a positive J favours parallel spins. There are 7 couplings, out to 8.4 Å, which take in those of longer bonds. Of the couplings, 2 are too small to tell from none, and taken as none. The fit has no separate term for one bond within that reach, at 8.09 Å, so its coupling is either missing or taken in by others. The fit misses the energies by 0.07 meV per spin, where those energies span 6.7 meV per spin. So large a misfit could hide weak couplings that matter, so the results are rough.", "All of one atom's couplings add up to: Co1 +4.83 meV. In such a sum each counts as positive where it favours this order. In the model, parallel spins lie 6.5 meV per spin above this order, with the structure held.", "Cooled in UppASD, the model ends in a spiral or canted state, 0.06 meV per spin below this order. That gain is 2.4% of the cooled state's energy. In that state the Co1–Co1 pairs at 4.83 Å that are parallel in this order have a mean cosine of +0.31, and the Co1–Co1 pairs at 4.83 Å that are opposed in this order have a mean cosine of −0.81. The gain is under twice what the fit misses its own energies by, so it doesn't show which state is really lower.", "In a classical Monte Carlo (UppASD) the cooled state orders at 9.8 K, against 19 K in mean field. Since that state isn't the collinear order that was calculated, neither of its temperatures is given as a value.", "The remaining notes are on the crystal's structure and ground state.", "The crystal's relaxation began in space group C2/m with 10 atoms in the primitive cell, and didn't keep that symmetry."]}, "run_times": {"this_property": ["r²SCAN+U single point, 2 runs (20 atoms, 48 k-points, spin-polarised): 35 to 46 s each on 4 vCPUs (AMD EPYC).", "r²SCAN+U single point, 14 runs (40 atoms, spin-polarised): from 32 s (3×3×3 k-mesh) to 88 s (24 k-points) on 16 vCPUs, summing to 13 min.", "UppASD, classical Heisenberg Monte Carlo temperature scan with the model's ground state (2 spins and 14 couplings per cell, supercells of some thousands of spins): 16 s on 16 vCPUs (Intel Xeon).", "Together these used 3.6 vCPU-hours."]}}